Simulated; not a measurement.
{"formula": "La5Si2As", "space_group": "I4/mcm", "property": "a calculation that gave no result", "of": {"calculation": "the spins' linear response", "settings": {"transition": "Curie", "functional": "r2SCAN"}}, "method": {"name": "the spins' linear response, for the crystal as relaxed in r²SCAN", "program": "dft"}, "notes": ["The remaining notes are on the crystal's structure and ground state.", "r²SCAN can give a metal moments that are too large, or that the real one lacks, and can choose the wrong order."], "structure": {"cell": {"a": 8.011, "c": 14.096}, "sites": [["La", "4c", 0, 0, 0], ["La", "16l", 0.1754, 0.6754, 0.1454], ["Si", "8h", 0.3874, 0.8874, 0], ["As", "4a", 0, 0, 0.25]], "relaxed_in": "r²SCAN", "starting_structure": "a calculated one from the Alexandria database"}, "ground_state": {"method": "r²SCAN", "program": "dft", "energy_above_hull_meV_per_atom": 43, "magnetic_order": "ferromagnetic"}, "notes_on_the_results": {"notes": ["The calculation in r²SCAN gave no ordering temperature. The response couldn't be completed, as happens where a moment dies on the finer mesh or the state is unstable, so there are no values."]}, "run_times": {"this_calculation": ["r²SCAN single point (16 atoms, 32 k-points, spin-polarised, light settings): 21 s on 4 vCPUs (AMD EPYC).", "r²SCAN single point with exchange couplings, stopped by an error (16 atoms, 6×6×6 k-mesh, spin-polarised): 6.1 min on 16 vCPUs (AMD EPYC).", "Together these used 1.7 vCPU-hours."]}}